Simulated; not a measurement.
{"formula": "ScIrB4", "space_group": "Pbam", "property": "plasma frequency and Fermi velocity", "method": {"name": "r²SCAN", "program": "The DFT code and BoltzTraP2 26.3.1", "known_error": "In our tests on 28 metals, its plasma frequencies missed the measured ones by 13% in the median and were mostly too high, most of all in the magnets Fe and FeSn, at 1.7 and 2.6 times the measured."}, "notes": ["BoltzTraP2 interpolated the bands from 420 irreducible k-points. The sums over the Fermi surface are at 300 K, without spin–orbit coupling. The plasma frequency is Drude's, unscreened. All electrons are taken to have one mean free path λ, which isn't calculated. Correlations that make electrons heavier are left out."], "structure": {"cell": {"a": 5.853, "b": 11.358, "c": 3.451}, "sites": [["Sc", "4g", 0.1331, 0.1486, 0], ["Ir", "4g", 0.1463, 0.402, 0], ["B", "4h", 0.0232, 0.6945, 0.5], ["B", "4h", 0.1148, 0.5485, 0.5], ["B", "4h", 0.1335, 0.9711, 0.5], ["B", "4h", 0.2022, 0.8118, 0.5]], "relaxed_in": "r²SCAN", "starting_structure": "a calculated one from the Alexandria database"}, "values": {"plasma_frequency_eV": 3.38, "rms_fermi_velocity_1e5_m_per_s": 4.31, "resistivity_times_mean_free_path_1e-16_ohm_m2": 20.0, "lowest_plasma_frequency_eV": 2.89, "highest_plasma_frequency_eV": 3.62, "resistivity_times_mean_free_path_along_best_axis_1e-16_ohm_m2": 18.0, "resistivity_times_mean_free_path_along_worst_axis_1e-16_ohm_m2": 24.2}, "ground_state": {"method": "r²SCAN", "program": "dft", "energy_above_hull_meV_per_atom": 15, "magnetic_order": "none"}, "notes_on_the_results": {"notes": ["The plasma frequency is 3.62 eV along b, 3.58 along a and 2.89 along c, with a root mean square of 3.38. On their own k-mesh, these sums have 0.23 states per eV and atom at the Fermi level.", "The resistivity times λ is 18.0 × 10⁻¹⁶ Ω m² along b, 18.9 along a and 24.2 along c, with a harmonic mean of 20.0."]}, "run_times": {"this_property": ["r²SCAN single point with band energies, 5 runs (24 atoms, 216 k-points): from 15 s (bands at 70 k-points) to 29 s (bands at 320 k-points) on 16 vCPUs (AMD EPYC), summing to 1.9 min.", "BoltzTraP2, band interpolation and Boltzmann transport, 3 runs (24 atoms, 6 bands): from 4 s (70 irreducible k-points) to 5 s (420 irreducible k-points) on 4 vCPUs (AMD EPYC), summing to 14 s.", "Together these used 31 vCPU-minutes."]}}